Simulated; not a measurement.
{"formula": "NaTl2", "space_group": "I4/mmm", "property": "optical response and colour of a metal", "method": {"name": "r²SCAN", "program": "dft", "known_error": "In our tests on 21 metals, its reflectance near 633 nm missed the measured one by 4 percentage points in the median, but by 19 to 28 in copper, TiN and AuAl₂, and in an earlier test by 38 in VN."}, "notes": ["The spectrum is that of independent particles, without local fields or spin–orbit coupling. The free electrons' damping isn't calculated, but taken as 0.1 eV. The transitions between bands are smeared by 0.1 eV, and their lifetimes, which would smooth peaks and dips, are left out.", "A reflectance is a flat surface's at normal incidence, and the colour is that of its mirror reflection in daylight. They and ε are means over polarisations. The film is free-standing and has that mean ε, and the sunlight is AM1.5G. The sphere is far smaller than the wavelength, and a value for a range is a mean over photon energy.", "The lowest plasmon is taken as the first energy at which ε₁ rises through zero with an ε₂ under 2, or under 5 if that zero is sharp. The strongest peak of energy loss can lie far higher. Over 8 eV ε₁ often grazes zero, so the plasmon can be many eV wide, and another zero could have counted. Its energy hasn't been tested against measurement."], "values": {"unscreened_plasma_energy_of_free_electrons_eV": 5.75, "least_unscreened_plasma_energy_over_polarisations_eV": 5.08, "polarisation_of_plasmon_and_onset": "across c", "lowest_plasmon_eV": 9.68, "interband_onset_eV": null, "reflectance_percent": {"450 nm": 77, "550 nm": 68, "633 nm": 66, "650 nm": 63}, "permittivity_at_633_nm": {"ε1": -11, "ε2": 30}, "interband_ε2": {"0.5 eV": 23, "0.75 eV": 23, "1 eV": 46, "1.25 eV": 22, "1.5 eV": 19, "2 eV": 28, "3 eV": 8.4, "5 eV": 2.1}, "plasmonic_quality_−ε1/ε2_at_633_nm": 0.35, "colour_CIELAB": {"L*": 86, "a*": 1, "b*": -6, "C*": 6}, "sunlight_absorbed_by_an_opaque_piece_percent": 31, "daylight_through_a_10_nm_film_percent": 17, "width_of_hyperbolic_range_eV": 0.0, "absorption_of_a_small_sphere_in_water_um2_per_um3": {"400 to 700 nm": 9.9, "700 to 1350 nm": 5.5}, "mean_interband_ε2_from_800_to_2500_nm": 27}, "structure": {"cell": {"a": 3.61, "c": 12.874}, "sites": [["Na", "2a", 0, 0, 0], ["Tl", "4e", 0, 0, 0.3325]], "relaxed_in": "r²SCAN", "starting_structure": "a calculated one from the Open Quantum Materials Database"}, "ground_state": {"method": "r²SCAN", "program": "dft", "energy_above_hull_meV_per_atom": 0, "magnetic_order": "none"}, "notes_on_the_results": {"notes": ["The free electrons' plasma energy is 5.75 eV (6.1 across c and 5.1 along c). The plasmon is given for light polarised across c, where the crystal conducts best. With the transitions between bands, the lowest plasmon lies at 9.68 eV, where that polarisation's ε₁ rises through zero and ε₂, with the free electrons' part, is 0.44.", "Up to 8 eV, the mean ε₂ of the transitions between bands has local peaks of 46 at 1.0 eV, 33 at 1.9 eV and 2.4 at 5.3 eV. For light polarised across c, the ε₂ of the transitions between bands is already over 1 at 0.3 eV, the lowest energy that is looked at, so no onset is given. A clear window, in which it stays under 1 just above the plasmon, is looked for only where the plasmon lies under 5 eV.", "At 633 nm, by axis, ε is −20 + 35i across c and 8.1 + 21i along c. Depending on the polarisation, it reflects 73% across c and 50% along c, a contrast of 23 points.", "Between 0.5 and 5 eV, a small sphere of it in water absorbs with its most prominent peak at 4.48 eV, where its cross-section for each volume is 280 μm² per μm³ and ε is −3.5 + 1.5i for the polarisation that absorbs most. The sphere's plasmon needs ε₁ near −3.5 and a small ε₂.", "From 1.55 eV to 2.30 eV, ε₁ is negative for one polarisation and positive for another, and that is the widest of several such stretches. But to count as hyperbolic it has to be larger in size than ε₂ in both, and no such range is 0.05 eV wide. Within that stretch it comes nearest at 1.92 eV, where ε is −17 + 38i across c and 8.5 + 20i along c."]}, "run_times": {"this_property": ["r²SCAN single point with independent-particle optics (3 atoms, 800 k-points, 400-point k-mesh for the optics, 42 bands, k·p interpolation between the k-points): 23 s on 4 vCPUs (Intel Xeon)."]}}